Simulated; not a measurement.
{"formula": "Tb3Pd7P4", "space_group": "C2/m", "property": "Bader charges", "method": {"name": "r²SCAN, with Bader's analysis of the density", "program": "our DFT code", "known_error": "In our tests on ten compounds of lanthanides with 4f in the core, our DFT code's charge on the lanthanide was 0.03 to 0.08 e higher than VASP's, and no other element's differed by more."}, "notes": ["Sites are numbered by element in the order of the structure's list, and are given only where an element's atoms differ by 0.05 e or more.", "A Bader charge is not an oxidation state: in a salt it's usually smaller, and in an alloy it also counts how the atoms share the space.", "Our own script averages the atoms' charges, and gives any maximum of the density on a bond between two like atoms of a non-metal or metalloid to those atoms.", "Electrons between the atoms, as in an electride, count as an atom's unless the density has a maximum there.", "The remaining notes are on the crystal's structure and ground state.", "Tb is calculated as trivalent, with its 4f electrons held in the core, so their moment and levels are left out. Its PAW file is pslibrary's, regenerated with an added f projector that was set by agreement with VASP."], "values": {"mean_charges_e": {"Tb": 1.69, "Pd": -0.33, "P": -0.69}, "charges_of_unlike_sites_e": {"Pd1": -0.45, "Pd2": -0.34, "Pd3": -0.31, "Pd4": -0.29, "P1": -0.55, "P2": -0.82}, "mean_basin_volumes_Å3": {"Tb": 15.5, "Pd": 17.0, "P": 16.9}}, "structure": {"cell": {"a": 15.342, "b": 3.994, "c": 9.37, "beta": 125.7}, "sites": [["Tb", "2a", 0, 0, 0], ["Tb", "4i", 0.3197, 0, 0.3236], ["Pd", "2c", 0, 0, 0.5], ["Pd", "4i", 0.1671, 0, 0.4193], ["Pd", "4i", 0.3044, 0, 0.9698], ["Pd", "4i", 0.4906, 0, 0.7161], ["P", "4i", 0.1057, 0, 0.8193], ["P", "4i", 0.3412, 0, 0.7466]], "relaxed_in": "r²SCAN", "starting_structure": "a calculated one from the Materials Project"}, "ground_state": {"method": "r²SCAN", "program": "our DFT code", "energy_above_hull_meV_per_atom": 1, "magnetic_order_without_4f_moments": "none"}, "run_times": {"this_property": ["Our DFT code, r²SCAN single point with Bader charges (14 atoms, 432 k-points): 29 s on 16 vCPUs (AMD EPYC)."]}}